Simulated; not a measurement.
{"series": "Rh(CH2CHCHCH2)(Cp)* + O* → Rh(CH2CHCHCH)(Cp)* + OH* (Cp is cyclopentadienyl, C5H5), on the clean faces of conductors", "what_changes": "the face", "about": "These values are gathered from the members' own records, and the series may have further members that aren't given here. A pair of members is compared in the methods that have both. The methods disagree on it if two put it in opposite orders, each by more than any stated margin, and it's otherwise too close to tell if one is within that margin. Signs are counted likewise. A percentage is null where the mean size is within the margin. Agreement between methods doesn't show that they're right.", "quantities": [{"quantity": "the reaction's energy, in eV", "methods_and_checks": ["Plane-wave PAW DFT. rev-vdW-DF2 made the structures and vibrations, from starts that learned potentials proposed, and r²SCAN+rVV10, optB88-vdW and RPBE are single points on those structures. optB88-vdW is close kin to rev-vdW-DF2, so their agreement shows little, and RPBE has no dispersion, so it binds large fragments too weakly. A star marks what is adsorbed. Each fragment is alone in its cell on a clean face, where a film that grows is crowded and rough. Energies are electronic, with no zero-point energy unless they say so. Against 9 binding energies of H, O and small molecules on Ru, Rh and Ir, derived from measurements, the mean absolute error was 0.33 eV (29% of the mean size) in rev-vdW-DF2, 0.49 (43%) in r²SCAN+rVV10, 0.33 (29%) in optB88-vdW and 0.29 (25%) in RPBE. In rev-vdW-DF2, all of them were too strong. RPBE's error is mostly that of NH₃ and two alkanes, which it binds too weakly or not at all. In rev-vdW-DF2, 7 differences between them of over 0.2 eV (0.61 on average) were 25% off, and 100% had the right sign. So rev-vdW-DF2 missed our pass mark (0.2 eV and 25%, with differences under 50% off and 85% right in sign). Trends between faces are barely tested. No measured case had a halogen, a precursor or a large ligand, or was on Mo or a compound. In all 26 whole reactions that were checked against tabulated enthalpies (of metal halides, carbonyls and RuO₄), all four methods put the way from the gaseous precursor to the film too far uphill, by a mean 1.6 to 1.9 eV a molecule (47% to 57% of the mean size). Their spread doesn't show this error, and how it's shared among the steps is unknown."], "members": [{"member": "Rh(100)", "note": "Rh(CH2CHCHCH2)(Cp)* has a ring that lies on the slab, and holds its Rh by only one carbon, so it's well on the way to splitting. Rh(CH2CHCHCH)(Cp)* has a ring that lies on the slab, and holds its Rh by only one carbon, so it's well on the way to splitting.", "rev-vdW-DF2": -0.39, "r²SCAN+rVV10": -0.38, "optB88-vdW": -0.38, "RPBE": -0.35}, {"member": "Rh(111)", "note": "Rh(CH2CHCHCH2)(Cp)* has a ring that lies on the slab, and holds its Rh by only one carbon, so it's well on the way to splitting.", "rev-vdW-DF2": -0.37, "r²SCAN+rVV10": -0.43, "optB88-vdW": -0.36, "RPBE": -0.41}], "agreement": {"margin": 0.05, "all methods but RPBE": {"on_each_member's_sign": {"agree": 2, "disagree": 0}, "on_each_pair's_order": {"agree": 0, "disagree": 0, "too_close_to_tell": 1}}, "all methods": {"on_each_member's_sign": {"agree": 2, "disagree": 0}, "on_each_pair's_order": {"agree": 0, "disagree": 0, "too_close_to_tell": 1}}, "r²SCAN+rVV10 against rev-vdW-DF2": {"on_each_member's_sign": {"agree": 2, "disagree": 0}, "on_each_pair's_order": {"agree": 0, "disagree": 0, "too_close_to_tell": 1}, "mean_difference": -0.025, "mean_absolute_difference_as_percent_of_the_mean_size": 9.2, "mean_absolute_difference_in_changes_between_members_as_percent_of_their_mean_size": null}, "optB88-vdW against rev-vdW-DF2": {"on_each_member's_sign": {"agree": 2, "disagree": 0}, "on_each_pair's_order": {"agree": 0, "disagree": 0, "too_close_to_tell": 1}, "mean_difference": 0.01, "mean_absolute_difference_as_percent_of_the_mean_size": 2.6, "mean_absolute_difference_in_changes_between_members_as_percent_of_their_mean_size": null}, "RPBE against rev-vdW-DF2": {"on_each_member's_sign": {"agree": 2, "disagree": 0}, "on_each_pair's_order": {"agree": 0, "disagree": 0, "too_close_to_tell": 1}, "mean_difference": 0.0, "mean_absolute_difference_as_percent_of_the_mean_size": 10.5, "mean_absolute_difference_in_changes_between_members_as_percent_of_their_mean_size": null}}}, {"quantity": "the barrier, as the rise from the reactants to the highest of them, the top and the products, in eV", "methods_and_checks": ["Plane-wave PAW DFT. rev-vdW-DF2 made the structures and vibrations, from starts that learned potentials proposed, and r²SCAN+rVV10, optB88-vdW and RPBE are single points on those structures. optB88-vdW is close kin to rev-vdW-DF2, so their agreement shows little, and RPBE has no dispersion, so it binds large fragments too weakly. A star marks what is adsorbed. Each fragment is alone in its cell on a clean face, where a film that grows is crowded and rough. Energies are electronic, with no zero-point energy unless they say so. Against 15 barriers of small molecules on Ru, Rh, Ir and NiAl, derived from measurements (three are those of functionals that match molecular beams, one of them RPBE), the mean absolute error was 0.41 eV (46% of the mean size) in rev-vdW-DF2, 0.50 (55%) in r²SCAN+rVV10, 0.35 (39%) in optB88-vdW and 0.16 (18%) in RPBE. On average rev-vdW-DF2 put the 7 from the gas 0.56 eV (77%) too low, the 5 splittings on the surface 0.29 eV (31%) too low and the 3 recombinations 0.28 eV (22%) too high. In rev-vdW-DF2, 29 differences between them of over 0.2 eV (0.87 on average) were 58% off, and 86% had the right sign. So rev-vdW-DF2 missed our pass mark (0.2 eV and 25%, with differences under 50% off and 85% right in sign). RPBE met it. Trends between faces are barely tested. No measured case had a halogen, a precursor or a large ligand, or was on Mo or a silicide. In all 26 whole reactions that were checked against tabulated enthalpies (of metal halides, carbonyls and RuO₄), all four methods put the way from the gaseous precursor to the film too far uphill, by a mean 1.6 to 1.9 eV a molecule (47% to 57% of the mean size). Their spread doesn't show this error, and how it's shared among the steps is unknown."], "members": [{"member": "Rh(100)", "note": "Rh(CH2CHCHCH2)(Cp)* has a ring that lies on the slab, and holds its Rh by only one carbon, so it's well on the way to splitting. Rh(CH2CHCHCH)(Cp)* has a ring that lies on the slab, and holds its Rh by only one carbon, so it's well on the way to splitting.", "rev-vdW-DF2": 1.16, "r²SCAN+rVV10": 1.25, "optB88-vdW": 1.3, "RPBE": 1.3}, {"member": "Rh(111)", "note": "Rh(CH2CHCHCH2)(Cp)* has a ring that lies on the slab, and holds its Rh by only one carbon, so it's well on the way to splitting.", "rev-vdW-DF2": 1.52, "r²SCAN+rVV10": 1.62, "optB88-vdW": 1.57, "RPBE": 1.81}], "agreement": {"margin": 0.05, "all methods but RPBE": {"on_each_member's_sign": {"agree": 2, "disagree": 0}, "on_each_pair's_order": {"agree": 1, "disagree": 0}}, "all methods": {"on_each_member's_sign": {"agree": 2, "disagree": 0}, "on_each_pair's_order": {"agree": 1, "disagree": 0}}, "r²SCAN+rVV10 against rev-vdW-DF2": {"on_each_member's_sign": {"agree": 2, "disagree": 0}, "on_each_pair's_order": {"agree": 1, "disagree": 0}, "mean_difference": 0.095, "mean_absolute_difference_as_percent_of_the_mean_size": 7.1, "mean_absolute_difference_in_changes_between_members_as_percent_of_their_mean_size": 2.8}, "optB88-vdW against rev-vdW-DF2": {"on_each_member's_sign": {"agree": 2, "disagree": 0}, "on_each_pair's_order": {"agree": 1, "disagree": 0}, "mean_difference": 0.095, "mean_absolute_difference_as_percent_of_the_mean_size": 7.1, "mean_absolute_difference_in_changes_between_members_as_percent_of_their_mean_size": 25.0}, "RPBE against rev-vdW-DF2": {"on_each_member's_sign": {"agree": 2, "disagree": 0}, "on_each_pair's_order": {"agree": 1, "disagree": 0}, "mean_difference": 0.215, "mean_absolute_difference_as_percent_of_the_mean_size": 16.0, "mean_absolute_difference_in_changes_between_members_as_percent_of_their_mean_size": 41.7}}}]}